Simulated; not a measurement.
{"material": "RhSn₂ on 4H-SiC(000-1)", "family": "contacts to silicon carbide", "design": {"semiconductor": "4H-SiC", "face": "(000-1)", "contact": "RhSn2"}, "name": "RhSn₂ on 4H-SiC(000-1)", "semiconductor": "4H-SiC", "semiconductor_face": "(000-1)", "contact": "RhSn2", "contact_structure": "relaxed from COD 1523795", "contact_space_group": "I4/mcm", "spin": "none, so any magnetic order is left out", "terminating_element": null, "segregated_element": null, "method": "Periodic cells of alternating semiconductor and contact, each with two interfaces and its own orientation of the contact, which takes the strain. The learned potential PET-MAD chose each cell's endings and arrangement. Our DFT code then relaxed all but the semiconductor's middle in r²SCAN (PAW, 480 eV). A barrier joins r²SCAN's Fermi level to the bulk's HSE06 band edges through the electrostatic potential in that middle, with spin–orbit coupling in the valence edge. It is the named face's, and the interface energy is the mean of that face's and the opposite one's. The interface energy is against the bulk semiconductor and the strained contact, whose strain energy is the learned potential's, at the chemical potentials given, which are in the middle of any range that is left free, and against the pure element for any added atoms. That with no reservoir has each cell at the potentials that favour it least, of those that the two crystals allow. A relaxation has settled once its forces are under 0.12 eV/Å and the next step promises under 0.03 eV, or once they are under 0.35 eV/Å and two steps have gained under 0.03 eV.", "check_against_measurements": {"summary": "This method failed its comparison with measurements on such contacts. Against 8 published barriers of cleanly laid or reacted contacts on bare 6H-SiC, it was 0.39 eV off (root mean square), and 0.18 eV too high on average. Seven more, on oxygen-covered 3C-SiC, were 0.71 eV too low. Over all 15, the difference between two contacts was 0.51 eV off, which is worse than the 0.41 eV of predicting none, and had the right sign in only 12 of 23 pairs that differ by 0.2 eV or more. Most compounds, and interface energies, are unchecked. The calculated gaps are 0.11 to 0.14 eV under the measured ones in Hara's thesis (Kyoto University). So these values are this method's, and aren't known to be a real contact's.", "properties": {}}, "notes": ["on this polar face the barrier is rough, as the potential's slope in the semiconductor's middle is followed in a straight line to the face", "every interface is clean and at 0 K; the search lets the outer 3 to 4 Å of each crystal mix, which for a reactive metal can take up most or all of the contact, as that may be only 11 Å thick", "the search is short and can miss the lowest arrangement, and the barriers have no image lowering or band bending", "the k-mesh is shifted to leave out the zone's centre, so states at a band's very edge aren't sampled; a negative barrier means that the Fermi level lies in the band, and its size is rough", "VASP supplied the band edges' small steps from the k-mesh to the true extrema, and the spin–orbit shift", "the search could add or remove outer atoms, so the element that meets the contact needn't be the one that usually ends this face"], "electron_barrier_eV": 1.21, "hole_barrier_eV": 1.93, "hse06_band_gap_eV": 3.14, "interface_energy_J_per_m2": 1.32, "interface_energy_with_no_reservoir_J_per_m2": 2.25, "values_are": "means over the cells", "cells_without_a_result": 0, "barrier_standard_error_eV": 0.21, "barrier_standard_error_is": "from these cells' scatter", "chemical_potentials_against_the_elements_eV": {"Si": -0.36, "C": -0.36, "Rh": -0.66, "Sn": -0.33}, "cells": [{"contact_face": "(110)", "contact_strains_percent": [1.5, -6.8], "area_angstrom2": 24.6, "formula": "C24Rh10Si27Sn11", "electron_barrier_eV": 0.79, "hole_barrier_eV": 2.34, "interface_energy_J_per_m2": 1.07, "rough_electron_barrier_at_the_opposite_face_eV": 1.87, "k_mesh": [6, 6, 1], "largest_force_eV_per_angstrom": 0.073, "relaxation_settled": true, "thickest_mixed_layer_angstrom": 0.0, "contact_atoms": 21, "contact_atoms_over_3.6_angstrom_from_the_semiconductors": 14, "structure_from_the_learned_potential": {"lattice_angstrom": [[4.614, 2.664, 0.0], [-4.614, 2.664, 0.0], [-0.069, 1.713, 37.541]], "species": ["Sn", "Sn", "Sn", "Rh", "Rh", "Rh", "Si", "Si", "Si", "C", "C", "C", "Si", "Si", "Si", "C", "C", "C", "Si", "Si", "Si", "C", "C", "C", "Si", "Si", "Si", "C", "C", "C", "Si", "Si", "Si", "C", "C", "C", "Si", "Si", "Si", "C", "C", "C", "Si", "Si", "Si", "C", "C", "C", "Si", "Si", "Si", "C", "C", "C", "Si", "Si", "Si", "Rh", "Rh", "Rh", "Sn", "Sn", "Sn", "Rh", "Rh", "Sn", "Sn", "Sn", "Sn", "Rh", "Rh", "Sn"], "cartesian_positions_angstrom": [[-2.971, 3.627, -14.952], [-1.437, 0.969, -14.951], [0.105, 3.629, -13.148], [-2.105, 2.353, -12.711], [2.305, 2.35, -12.666], [0.097, 0.845, -12.66], [-1.577, 2.642, -10.437], [-0.005, 0.054, -10.419], [1.578, 2.636, -10.419], [0.001, 3.556, -9.857], [3.073, 3.555, -9.721], [-3.075, 3.551, -9.721], [0.0, 3.556, -7.92], [3.075, 3.555, -7.858], [-3.076, 3.554, -7.858], [-0.0, 1.79, -7.25], [-1.529, 4.437, -7.25], [1.527, 4.437, -7.248], [-0.0, 1.784, -5.357], [1.532, 4.438, -5.357], [-1.533, 4.439, -5.357], [1.537, 0.89, -4.722], [-1.538, 0.89, -4.721], [-0.001, 3.553, -4.713], [1.538, 0.888, -2.832], [-1.538, 0.888, -2.832], [0.0, 3.552, -2.832], [-1.538, 2.664, -2.209], [0.0, 0.0, -2.209], [1.538, 2.664, -2.209], [-1.538, 2.664, -0.315], [0.0, 0.0, -0.315], [1.538, 2.664, -0.315], [1.538, 0.888, 0.315], [-1.538, 0.888, 0.315], [0.0, 3.552, 0.315], [1.538, 0.888, 2.203], [-1.538, 0.888, 2.203], [0.0, 3.552, 2.203], [0.0, 1.776, 2.826], [1.538, 4.44, 2.826], [-1.538, 4.44, 2.826], [-0.0, 1.776, 4.714], [1.538, 4.438, 4.714], [-1.538, 4.438, 4.714], [1.537, 0.886, 5.355], [-1.537, 0.886, 5.356], [-0.0, 3.552, 5.356], [1.533, 0.883, 7.232], [-0.0, 3.554, 7.234], [-1.534, 0.883, 7.234], [-1.538, 2.662, 7.86], [1.538, 2.66, 7.86], [0.0, -0.003, 7.885], [1.532, 2.659, 9.718], [-1.545, 2.662, 9.717], [0.009, 0.006, 9.767], [3.047, 1.759, 11.174], [1.575, 4.407, 11.181], [-0.01, 1.824, 11.182], [-1.514, 2.693, 13.403], [1.574, 2.676, 13.402], [0.027, 0.019, 14.784], [0.031, 2.681, 15.718], [-2.277, 1.351, 15.724], [2.336, 1.35, 16.525], [0.763, 4.073, 17.999], [-0.703, 1.29, 17.999], [2.338, 1.348, 19.5], [-2.276, 1.349, 20.278], [0.033, 2.679, 20.292], [0.028, 0.016, 21.233]]}, "structure_relaxed_in_r2scan": {"lattice_angstrom": [[4.614, 2.664, 0.0], [-4.614, 2.664, 0.0], [-0.153, 1.654, 37.599]], "species": ["Sn", "Sn", "Sn", "Rh", "Rh", "Rh", "Si", "Si", "Si", "C", "C", "C", "Si", "Si", "Si", "C", "C", "C", "Si", "Si", "Si", "C", "C", "C", "Si", "Si", "Si", "C", "C", "C", "Si", "Si", "Si", "C", "C", "C", "Si", "Si", "Si", "C", "C", "C", "Si", "Si", "Si", "C", "C", "C", "Si", "Si", "Si", "C", "C", "C", "Si", "Si", "Si", "Rh", "Rh", "Rh", "Sn", "Sn", "Sn", "Rh", "Rh", "Sn", "Sn", "Sn", "Sn", "Rh", "Rh", "Sn"], "cartesian_positions_angstrom": [[-2.884, 3.686, -14.984], [-1.374, 1.036, -14.969], [0.18, 3.71, -13.208], [-1.998, 2.439, -12.747], [2.347, 2.438, -12.655], [0.181, 0.884, -12.583], [-1.59, 2.629, -10.446], [-0.028, 0.025, -10.394], [1.547, 2.616, -10.413], [-0.018, 3.536, -9.84], [3.05, 3.539, -9.728], [-3.092, 3.53, -9.724], [-0.012, 3.541, -7.91], [3.06, 3.541, -7.856], [-3.088, 3.539, -7.854], [-0.012, 1.774, -7.245], [-1.543, 4.426, -7.244], [1.518, 4.425, -7.241], [-0.007, 1.775, -5.354], [1.526, 4.43, -5.352], [-1.54, 4.431, -5.353], [1.532, 0.883, -4.719], [-1.544, 0.882, -4.718], [-0.006, 3.546, -4.711], [1.538, 0.888, -2.832], [-1.538, 0.888, -2.832], [0.0, 3.552, -2.832], [-1.538, 2.664, -2.209], [0.0, 0.0, -2.209], [1.538, 2.664, -2.209], [-1.538, 2.664, -0.315], [0.0, 0.0, -0.315], [1.538, 2.664, -0.315], [1.538, 0.888, 0.315], [-1.538, 0.888, 0.315], [0.0, 3.552, 0.315], [1.538, 0.888, 2.203], [-1.538, 0.888, 2.203], [0.0, 3.552, 2.203], [0.0, 1.776, 2.826], [1.538, 4.44, 2.826], [-1.538, 4.44, 2.826], [0.004, 1.777, 4.716], [1.542, 4.44, 4.716], [-1.534, 4.441, 4.717], [1.542, 0.889, 5.352], [-1.534, 0.89, 5.354], [0.005, 3.553, 5.355], [1.544, 0.889, 7.233], [0.008, 3.554, 7.239], [-1.53, 0.89, 7.238], [-1.531, 2.67, 7.862], [1.548, 2.663, 7.863], [0.006, 0.002, 7.864], [1.545, 2.647, 9.736], [-1.551, 2.675, 9.735], [0.022, 0.008, 9.743], [3.098, 1.788, 11.214], [1.547, 4.412, 11.182], [-0.021, 1.789, 11.181], [-1.514, 2.663, 13.34], [1.505, 2.663, 13.342], [0.004, 0.0, 14.791], [0.004, 2.7, 15.864], [-2.28, 1.333, 15.552], [2.306, 1.344, 16.499], [0.764, 4.077, 18.044], [-0.731, 1.29, 18.035], [2.321, 1.345, 19.515], [-2.273, 1.324, 20.281], [0.004, 2.703, 20.363], [0.031, 0.025, 21.256]]}}, {"contact_face": "(112)", "contact_strains_percent": [1.5, -0.8], "area_angstrom2": 49.2, "formula": "C48Rh16Si52Sn22", "electron_barrier_eV": 1.5, "hole_barrier_eV": 1.63, "interface_energy_J_per_m2": 1.4, "rough_electron_barrier_at_the_opposite_face_eV": 1.44, "k_mesh": [6, 4, 1], "largest_force_eV_per_angstrom": 0.165, "relaxation_settled": true, "thickest_mixed_layer_angstrom": 0.0, "contact_atoms": 38, "contact_atoms_over_3.6_angstrom_from_the_semiconductors": 24, "structure_from_the_learned_potential": {"lattice_angstrom": [[4.614, 2.664, 0.0], [-4.614, 7.991, 0.0], [-0.187, -0.684, 36.543]], "species": ["Sn", "Sn", "Rh", "Rh", "Sn", "Sn", "Rh", "Rh", "Sn", "Sn", "Rh", "Rh", "Si", "Si", "Si", "Si", "Si", "Si", "C", "C", "C", "C", "C", "C", "Si", "Si", "Si", "Si", "Si", "Si", "C", "C", "C", "C", "C", "C", "Si", "Si", "Si", "Si", "Si", "Si", "C", "C", "C", "C", "C", "C", "Si", "Si", "Si", "Si", "Si", "Si", "C", "C", "C", "C", "C", "C", "Si", "Si", "Si", "Si", "Si", "Si", "C", "C", "C", "C", "C", "C", "Si", "Si", "Si", "Si", "Si", "Si", "C", "C", "C", "C", "C", "C", "Si", "Si", "Si", "Si", "Si", "Si", "C", "C", "C", "C", "C", "C", "Si", "Si", "Si", "Si", "Si", "Si", "C", "C", "C", "C", "C", "C", "Si", "Si", "Si", "Si", "Sn", "Sn", "Rh", "Rh", "Rh", "Rh", "Sn", "Sn", "Sn", "Sn", "Rh", "Rh", "Sn", "Sn", "Sn", "Rh", "Sn", "Rh", "Sn", "Sn", "Sn", "Rh", "Sn", "Rh", "Sn", "Sn"], "cartesian_positions_angstrom": [[-0.633, 10.228, -15.417], [0.848, 7.667, -15.42], [-1.074, 5.607, -15.457], [1.231, 1.605, -15.448], [-1.102, 2.92, -14.327], [-2.54, 7.418, -13.493], [-0.1, 0.776, -12.976], [-2.457, 4.861, -12.98], [0.096, 5.929, -13.004], [2.101, 2.454, -13.002], [-0.479, 8.604, -12.387], [-0.071, 3.516, -11.914], [-0.006, 0.045, -10.577], [-3.043, 5.305, -10.578], [-1.494, 8.02, -10.41], [3.06, 5.322, -10.317], [-0.013, 5.308, -10.264], [1.513, 2.666, -10.262], [0.056, 8.915, -9.833], [-3.072, 8.865, -9.801], [-1.551, 6.23, -9.802], [1.527, 6.222, -9.776], [3.073, 3.544, -9.775], [-0.016, 3.545, -9.634], [0.016, 8.89, -7.93], [-3.076, 8.869, -7.891], [-1.551, 6.224, -7.892], [3.082, 3.547, -7.867], [1.534, 6.228, -7.868], [-0.005, 3.55, -7.783], [-1.531, 9.76, -7.277], [-0.007, 7.115, -7.278], [-3.077, 7.106, -7.263], [1.547, 4.448, -7.24], [0.004, 1.763, -7.239], [-1.548, 4.453, -7.24], [-1.535, 9.763, -5.367], [0.003, 1.768, -5.343], [-0.004, 7.11, -5.367], [-3.078, 7.104, -5.362], [1.544, 4.446, -5.342], [-1.544, 4.449, -5.344], [0.0, 8.881, -4.728], [1.542, 0.886, -4.725], [1.533, 6.222, -4.723], [-1.539, 6.222, -4.725], [3.077, 3.547, -4.722], [-0.0, 3.553, -4.725], [0.0, 8.879, -2.832], [1.538, 0.888, -2.832], [1.538, 6.215, -2.832], [-1.538, 6.215, -2.832], [3.076, 3.552, -2.832], [0.0, 3.552, -2.832], [-3.076, 5.327, -2.209], [-1.538, 7.991, -2.209], [-1.538, 2.664, -2.209], [0.0, 5.327, -2.209], [0.0, 0.0, -2.209], [1.538, 2.664, -2.209], [-3.076, 5.327, -0.315], [-1.538, 7.991, -0.315], [-1.538, 2.664, -0.315], [0.0, 5.327, -0.315], [0.0, 0.0, -0.315], [1.538, 2.664, -0.315], [0.0, 8.879, 0.315], [1.538, 0.888, 0.315], [1.538, 6.215, 0.315], [-1.538, 6.215, 0.315], [3.076, 3.552, 0.315], [0.0, 3.552, 0.315], [0.0, 8.879, 2.203], [1.538, 0.888, 2.203], [1.538, 6.215, 2.203], [-1.538, 6.215, 2.203], [3.076, 3.552, 2.203], [0.0, 3.552, 2.203], [-1.538, 9.767, 2.826], [0.0, 1.776, 2.826], [0.0, 7.103, 2.826], [-3.076, 7.103, 2.826], [1.538, 4.44, 2.826], [-1.538, 4.44, 2.826], [-1.537, 9.764, 4.723], [-0.002, 1.775, 4.716], [0.002, 7.103, 4.727], [-3.073, 7.102, 4.717], [1.539, 4.444, 4.725], [-1.541, 4.438, 4.718], [0.009, 8.885, 5.364], [1.531, 0.886, 5.35], [1.537, 6.22, 5.374], [-1.539, 6.21, 5.348], [3.078, 3.545, 5.363], [-0.001, 3.551, 5.337], [-0.004, 3.56, 7.214], [-3.074, 8.875, 7.235], [-1.527, 6.209, 7.236], [3.07, 3.54, 7.251], [0.007, 8.882, 7.258], [1.524, 6.211, 7.284], [-1.533, 7.997, 7.785], [3.076, 5.319, 7.843], [1.527, 2.655, 7.85], [-0.009, 5.313, 7.855], [-3.072, 5.339, 7.918], [0.005, 0.002, 7.922], [-1.268, 2.588, 9.688], [1.226, 2.666, 9.713], [-2.936, 5.482, 9.812], [-0.023, 0.088, 9.82], [-1.514, 7.843, 9.96], [-0.026, 5.191, 10.142], [2.891, 3.449, 11.161], [2.084, 6.404, 11.247], [0.263, 9.056, 11.378], [1.347, 1.062, 11.454], [-0.492, 2.673, 12.658], [-2.04, 7.141, 13.041], [0.916, 5.364, 13.639], [2.434, 2.522, 13.764], [-1.737, 4.64, 13.979], [0.454, 0.541, 14.053], [0.288, 8.452, 14.576], [-0.903, 2.478, 15.646], [-2.84, 8.39, 16.357], [1.366, 6.45, 16.288], [-1.318, 5.827, 16.325], [3.634, 2.444, 16.327], [1.287, 3.74, 17.125], [0.146, 8.402, 17.897], [-1.845, 3.657, 18.721], [2.358, 1.699, 18.724], [-0.365, 1.063, 18.742], [0.077, 5.684, 18.706], [-2.313, 6.979, 19.571], [1.108, 3.624, 20.477]]}, "structure_relaxed_in_r2scan": {"lattice_angstrom": [[4.614, 2.664, 0.0], [-4.614, 7.991, 0.0], [-0.181, -0.643, 36.562]], "species": ["Sn", "Sn", "Rh", "Rh", "Sn", "Sn", "Rh", "Rh", "Sn", "Sn", "Rh", "Rh", "Si", "Si", "Si", "Si", "Si", "Si", "C", "C", "C", "C", "C", "C", "Si", "Si", "Si", "Si", "Si", "Si", "C", "C", "C", "C", "C", "C", "Si", "Si", "Si", "Si", "Si", "Si", "C", "C", "C", "C", "C", "C", "Si", "Si", "Si", "Si", "Si", "Si", "C", "C", "C", "C", "C", "C", "Si", "Si", "Si", "Si", "Si", "Si", "C", "C", "C", "C", "C", "C", "Si", "Si", "Si", "Si", "Si", "Si", "C", "C", "C", "C", "C", "C", "Si", "Si", "Si", "Si", "Si", "Si", "C", "C", "C", "C", "C", "C", "Si", "Si", "Si", "Si", "Si", "Si", "C", "C", "C", "C", "C", "C", "Si", "Si", "Si", "Si", "Sn", "Sn", "Rh", "Rh", "Rh", "Rh", "Sn", "Sn", "Sn", "Sn", "Rh", "Rh", "Sn", "Sn", "Sn", "Rh", "Sn", "Rh", "Sn", "Sn", "Sn", "Rh", "Sn", "Rh", "Sn", "Sn"], "cartesian_positions_angstrom": [[-0.664, 10.218, -15.412], [0.807, 7.666, -15.409], [-1.093, 5.619, -15.441], [1.198, 1.63, -15.434], [-1.119, 2.914, -14.34], [-2.55, 7.405, -13.498], [-0.094, 0.738, -12.977], [-2.485, 4.876, -12.974], [0.052, 5.937, -12.986], [2.093, 2.406, -12.983], [-0.494, 8.595, -12.396], [-0.073, 3.51, -11.915], [-0.007, 0.054, -10.566], [-3.032, 5.294, -10.566], [-1.49, 8.019, -10.401], [3.058, 5.317, -10.337], [-0.004, 5.317, -10.278], [1.526, 2.666, -10.278], [0.065, 8.916, -9.825], [-3.068, 8.868, -9.791], [-1.544, 6.228, -9.791], [1.534, 6.216, -9.766], [3.075, 3.548, -9.766], [-0.017, 3.542, -9.656], [0.021, 8.891, -7.922], [-3.073, 8.867, -7.89], [-1.548, 6.224, -7.89], [3.082, 3.546, -7.868], [1.536, 6.223, -7.868], [-0.006, 3.548, -7.801], [-1.53, 9.759, -7.268], [-0.004, 7.114, -7.269], [-3.074, 7.105, -7.25], [1.544, 4.443, -7.237], [0.006, 1.765, -7.235], [-1.545, 4.45, -7.236], [-1.534, 9.762, -5.363], [0.003, 1.769, -5.344], [-0.002, 7.109, -5.364], [-3.076, 7.103, -5.356], [1.543, 4.443, -5.345], [-1.542, 4.446, -5.344], [0.001, 8.88, -4.724], [1.542, 0.887, -4.722], [1.535, 6.22, -4.721], [-1.537, 6.22, -4.721], [3.077, 3.547, -4.721], [0.0, 3.552, -4.722], [0.0, 8.879, -2.832], [1.538, 0.888, -2.832], [1.538, 6.215, -2.832], [-1.538, 6.215, -2.832], [3.076, 3.552, -2.832], [0.0, 3.552, -2.832], [-3.076, 5.327, -2.209], [-1.538, 7.991, -2.209], [-1.538, 2.664, -2.209], [0.0, 5.327, -2.209], [0.0, 0.0, -2.209], [1.538, 2.664, -2.209], [-3.076, 5.327, -0.315], [-1.538, 7.991, -0.315], [-1.538, 2.664, -0.315], [0.0, 5.327, -0.315], [0.0, 0.0, -0.315], [1.538, 2.664, -0.315], [0.0, 8.879, 0.315], [1.538, 0.888, 0.315], [1.538, 6.215, 0.315], [-1.538, 6.215, 0.315], [3.076, 3.552, 0.315], [0.0, 3.552, 0.315], [0.0, 8.879, 2.203], [1.538, 0.888, 2.203], [1.538, 6.215, 2.203], [-1.538, 6.215, 2.203], [3.076, 3.552, 2.203], [0.0, 3.552, 2.203], [-1.538, 9.767, 2.826], [0.0, 1.776, 2.826], [0.0, 7.103, 2.826], [-3.076, 7.103, 2.826], [1.538, 4.44, 2.826], [-1.538, 4.44, 2.826], [-1.533, 9.757, 4.728], [0.004, 1.768, 4.717], [0.008, 7.1, 4.726], [-3.069, 7.098, 4.722], [1.545, 4.438, 4.72], [-1.536, 4.437, 4.715], [0.014, 8.878, 5.372], [1.536, 0.878, 5.358], [1.546, 6.214, 5.36], [-1.532, 6.21, 5.345], [3.083, 3.54, 5.358], [0.004, 3.545, 5.327], [0.006, 3.55, 7.2], [-3.066, 8.864, 7.251], [-1.51, 6.206, 7.232], [3.078, 3.531, 7.247], [0.013, 8.869, 7.275], [1.543, 6.197, 7.262], [-1.527, 7.984, 7.826], [3.091, 5.309, 7.835], [1.531, 2.648, 7.844], [0.012, 5.305, 7.824], [-3.045, 5.32, 7.891], [0.005, -0.008, 7.919], [-1.271, 2.591, 9.692], [1.236, 2.666, 9.705], [-2.857, 5.388, 9.762], [-0.053, 0.051, 9.81], [-1.482, 7.862, 10.039], [-0.037, 5.204, 10.09], [2.875, 3.46, 11.16], [2.031, 6.352, 11.256], [0.46, 9.032, 11.289], [1.28, 1.085, 11.428], [-0.508, 2.714, 12.664], [-2.094, 7.199, 13.091], [0.795, 5.462, 13.635], [2.39, 2.538, 13.784], [-1.815, 4.659, 14.002], [0.397, 0.588, 14.083], [0.215, 8.498, 14.599], [-0.934, 2.524, 15.657], [-2.885, 8.407, 16.376], [1.303, 6.487, 16.297], [-1.376, 5.858, 16.35], [3.565, 2.504, 16.353], [1.234, 3.765, 17.129], [0.114, 8.429, 17.94], [-1.884, 3.677, 18.762], [2.325, 1.701, 18.738], [-0.403, 1.095, 18.774], [0.04, 5.692, 18.719], [-2.344, 7.016, 19.619], [1.117, 3.686, 20.484]]}}, {"contact_face": "(101)", "contact_strains_percent": [5.0, -1.3], "area_angstrom2": 57.4, "formula": "C56Rh19Si63Sn30", "electron_barrier_eV": 1.32, "hole_barrier_eV": 1.82, "interface_energy_J_per_m2": 1.49, "rough_electron_barrier_at_the_opposite_face_eV": 1.66, "k_mesh": [6, 4, 1], "largest_force_eV_per_angstrom": 0.077, "relaxation_settled": true, "thickest_mixed_layer_angstrom": 0.0, "contact_atoms": 49, "contact_atoms_over_3.6_angstrom_from_the_semiconductors": 34, "structure_from_the_learned_potential": {"lattice_angstrom": [[4.614, 2.664, 0.0], [-7.689, 7.991, 0.0], [-1.518, -1.851, 39.388]], "species": ["Sn", "Sn", "Rh", "Rh", "Sn", "Sn", "Sn", "Sn", "Rh", "Rh", "Sn", "Sn", "Rh", "Rh", "Si", "Si", "Si", "Si", "Si", "Si", "Si", "C", "C", "C", "C", "C", "C", "C", "Si", "Si", "Si", "Si", "Si", "Si", "Si", "C", "C", "C", "C", "C", "C", "C", "Si", "Si", "Si", "Si", "Si", "Si", "Si", "C", "C", "C", "C", "C", "C", "C", "Si", "Si", "Si", "Si", "Si", "Si", "Si", "C", "C", "C", "C", "C", "C", "C", "Si", "Si", "Si", "Si", "Si", "Si", "Si", "C", "C", "C", "C", "C", "C", "C", "Si", "Si", "Si", "Si", "Si", "Si", "Si", "C", "C", "C", "C", "C", "C", "C", "Si", "Si", "Si", "Si", "Si", "Si", "Si", "C", "C", "C", "C", "C", "C", "C", "Si", "Si", "Si", "Si", "Si", "Si", "Si", "C", "C", "C", "C", "C", "C", "C", "Si", "Si", "Si", "Si", "Si", "Si", "Si", "Rh", "Rh", "Rh", "Sn", "Sn", "Sn", "Sn", "Sn", "Rh", "Rh", "Sn", "Sn", "Sn", "Rh", "Rh", "Sn", "Sn", "Sn", "Sn", "Rh", "Rh", "Sn", "Sn", "Sn", "Sn", "Rh", "Rh", "Sn", "Sn", "Sn", "Sn", "Rh", "Rh", "Sn", "Sn"], "cartesian_positions_angstrom": [[-3.936, 9.166, -15.558], [-0.234, 5.045, -15.602], [-2.286, 3.163, -15.328], [-5.886, 6.931, -15.073], [-3.636, 5.538, -15.179], [0.342, 1.667, -14.926], [2.301, 3.857, -13.209], [-1.846, 7.842, -12.989], [-3.168, 10.427, -13.044], [0.359, 5.639, -12.881], [-5.128, 8.423, -12.86], [-1.879, 4.342, -12.94], [0.062, 2.645, -12.42], [-3.854, 5.965, -12.565], [4.574, 2.636, -10.59], [0.054, 5.372, -10.498], [1.444, 2.655, -10.378], [-1.449, 2.672, -10.38], [-1.526, 7.996, -10.344], [-4.625, 7.964, -10.308], [-3.079, 5.366, -10.37], [3.05, 3.527, -9.841], [-6.2, 8.853, -9.794], [-3.086, 8.878, -9.792], [-3.024, 3.57, -9.792], [-1.509, 6.22, -9.781], [0.009, 3.62, -9.696], [-4.625, 6.21, -9.683], [3.069, 3.546, -7.914], [-6.172, 8.872, -7.888], [-3.079, 8.885, -7.881], [-3.058, 3.555, -7.882], [-1.525, 6.218, -7.874], [0.002, 3.576, -7.836], [-4.613, 6.213, -7.813], [-4.626, 9.765, -7.274], [-0.013, 1.778, -7.269], [1.553, 4.448, -7.253], [-6.163, 7.106, -7.243], [-3.066, 7.111, -7.248], [-1.54, 4.454, -7.237], [0.011, 7.095, -7.243], [-0.005, 1.774, -5.363], [-6.158, 7.107, -5.348], [-4.618, 9.769, -5.364], [0.006, 7.098, -5.346], [-3.07, 7.109, -5.35], [1.546, 4.443, -5.356], [-1.539, 4.446, -5.347], [1.535, 0.891, -4.726], [-4.613, 6.217, -4.725], [-3.08, 8.882, -4.722], [-3.072, 3.552, -4.716], [-1.536, 6.219, -4.716], [3.076, 3.55, -4.724], [0.003, 3.553, -4.728], [1.538, 0.888, -2.832], [-4.614, 6.215, -2.832], [-3.076, 8.879, -2.832], [-3.076, 3.552, -2.832], [-1.538, 6.215, -2.832], [3.076, 3.552, -2.832], [0.0, 3.552, -2.832], [-4.614, 7.991, -2.209], [-3.076, 5.327, -2.209], [-1.538, 7.991, -2.209], [-1.538, 2.664, -2.209], [0.0, 5.327, -2.209], [0.0, 0.0, -2.209], [1.538, 2.664, -2.209], [-4.614, 7.991, -0.315], [-3.076, 5.327, -0.315], [-1.538, 7.991, -0.315], [-1.538, 2.664, -0.315], [0.0, 5.327, -0.315], [0.0, 0.0, -0.315], [1.538, 2.664, -0.315], [1.538, 0.888, 0.315], [-4.614, 6.215, 0.315], [-3.076, 8.879, 0.315], [-3.076, 3.552, 0.315], [-1.538, 6.215, 0.315], [3.076, 3.552, 0.315], [0.0, 3.552, 0.315], [1.538, 0.888, 2.203], [-4.614, 6.215, 2.203], [-3.076, 8.879, 2.203], [-3.076, 3.552, 2.203], [-1.538, 6.215, 2.203], [3.076, 3.552, 2.203], [0.0, 3.552, 2.203], [0.0, 1.776, 2.826], [-6.152, 7.103, 2.826], [-4.614, 9.767, 2.826], [0.0, 7.103, 2.826], [-3.076, 7.103, 2.826], [1.538, 4.44, 2.826], [-1.538, 4.44, 2.826], [0.006, 1.775, 4.715], [-6.147, 7.108, 4.721], [-4.609, 9.771, 4.715], [-0.003, 7.102, 4.732], [-3.087, 7.098, 4.72], [1.542, 4.44, 4.717], [-1.547, 4.432, 4.717], [1.549, 0.896, 5.358], [-4.627, 6.215, 5.389], [-3.071, 8.878, 5.335], [-3.081, 3.54, 5.382], [-1.548, 6.208, 5.341], [3.084, 3.555, 5.355], [0.0, 3.553, 5.332], [0.006, 3.558, 7.2], [-3.062, 8.878, 7.206], [-1.569, 6.188, 7.214], [3.101, 3.562, 7.245], [1.566, 0.916, 7.253], [-3.09, 3.524, 7.29], [-4.641, 6.212, 7.303], [-7.646, 7.997, 7.828], [-3.111, 5.299, 7.863], [1.554, 2.704, 7.855], [-0.043, 5.304, 7.882], [-1.503, 2.668, 7.884], [-4.589, 8.02, 7.89], [-1.577, 7.95, 7.891], [-3.062, 10.525, 9.7], [-1.061, 2.748, 9.732], [-1.928, 7.542, 9.73], [-2.986, 5.328, 9.741], [-4.264, 8.367, 9.732], [-0.44, 5.162, 9.744], [1.393, 2.861, 9.741], [1.625, 0.949, 11.124], [3.148, 3.563, 11.133], [-0.021, 7.004, 11.169], [-5.922, 6.515, 11.821], [-2.516, 3.123, 12.082], [-4.303, 9.211, 13.161], [-0.696, 5.114, 13.202], [0.06, 1.577, 13.501], [-1.955, 7.581, 13.747], [1.929, 3.619, 13.73], [-3.891, 5.664, 13.948], [-6.51, 7.299, 15.27], [-2.63, 3.209, 15.322], [-3.913, 8.039, 15.681], [-0.045, 4.007, 15.706], [-1.444, 6.472, 16.128], [2.37, 2.454, 16.061], [-4.288, 5.806, 17.47], [-0.426, 1.783, 17.381], [-1.926, 4.35, 17.822], [-5.719, 8.264, 17.826], [0.752, 5.006, 18.163], [-3.069, 9.001, 18.165], [-1.811, 6.596, 19.602], [2.055, 2.596, 19.518], [-3.749, 4.554, 19.991], [0.06, 0.711, 19.888], [-1.327, 3.113, 20.23], [-5.212, 7.194, 20.278], [0.535, 4.991, 21.538], [-3.408, 9.122, 21.656], [2.886, 3.536, 22.075], [-1.081, 7.84, 22.012], [0.881, 1.637, 22.452], [-3.029, 5.618, 22.458]]}, "structure_relaxed_in_r2scan": {"lattice_angstrom": [[4.614, 2.664, 0.0], [-7.689, 7.991, 0.0], [-1.679, -1.932, 39.404]], "species": ["Sn", "Sn", "Rh", "Rh", "Sn", "Sn", "Sn", "Sn", "Rh", "Rh", "Sn", "Sn", "Rh", "Rh", "Si", "Si", "Si", "Si", "Si", "Si", "Si", "C", "C", "C", "C", "C", "C", "C", "Si", "Si", "Si", "Si", "Si", "Si", "Si", "C", "C", "C", "C", "C", "C", "C", "Si", "Si", "Si", "Si", "Si", "Si", "Si", "C", "C", "C", "C", "C", "C", "C", "Si", "Si", "Si", "Si", "Si", "Si", "Si", "C", "C", "C", "C", "C", "C", "C", "Si", "Si", "Si", "Si", "Si", "Si", "Si", "C", "C", "C", "C", "C", "C", "C", "Si", "Si", "Si", "Si", "Si", "Si", "Si", "C", "C", "C", "C", "C", "C", "C", "Si", "Si", "Si", "Si", "Si", "Si", "Si", "C", "C", "C", "C", "C", "C", "C", "Si", "Si", "Si", "Si", "Si", "Si", "Si", "C", "C", "C", "C", "C", "C", "C", "Si", "Si", "Si", "Si", "Si", "Si", "Si", "Rh", "Rh", "Rh", "Sn", "Sn", "Sn", "Sn", "Sn", "Rh", "Rh", "Sn", "Sn", "Sn", "Rh", "Rh", "Sn", "Sn", "Sn", "Sn", "Rh", "Rh", "Sn", "Sn", "Sn", "Sn", "Rh", "Rh", "Sn", "Sn", "Sn", "Sn", "Rh", "Rh", "Sn", "Sn"], "cartesian_positions_angstrom": [[-3.746, 9.043, -15.524], [0.007, 4.928, -15.576], [-2.063, 3.084, -15.285], [-5.684, 6.83, -15.051], [-3.384, 5.478, -15.236], [0.581, 1.497, -14.95], [2.46, 3.717, -13.264], [-1.675, 7.69, -12.993], [-3.015, 10.354, -13.026], [0.551, 5.511, -12.801], [-4.926, 8.32, -12.837], [-1.712, 4.264, -12.902], [0.2, 2.552, -12.502], [-3.721, 5.814, -12.655], [4.601, 2.64, -10.585], [0.065, 5.351, -10.451], [1.445, 2.651, -10.4], [-1.439, 2.667, -10.397], [-1.534, 7.985, -10.363], [-4.625, 7.982, -10.291], [-3.076, 5.352, -10.405], [3.058, 3.524, -9.853], [-6.189, 8.861, -9.77], [-3.078, 8.874, -9.779], [-3.014, 3.567, -9.778], [-1.507, 6.208, -9.781], [0.015, 3.607, -9.68], [-4.62, 6.207, -9.712], [3.071, 3.54, -7.92], [-6.17, 8.872, -7.882], [-3.077, 8.88, -7.883], [-3.051, 3.553, -7.877], [-1.523, 6.209, -7.88], [0.008, 3.572, -7.833], [-4.611, 6.208, -7.837], [-4.621, 9.762, -7.266], [-0.011, 1.774, -7.258], [1.56, 4.443, -7.242], [-6.156, 7.099, -7.241], [-3.064, 7.102, -7.249], [-1.533, 4.448, -7.224], [0.014, 7.092, -7.243], [-0.005, 1.772, -5.36], [-6.155, 7.103, -5.351], [-4.616, 9.765, -5.365], [0.005, 7.099, -5.35], [-3.07, 7.104, -5.355], [1.552, 4.44, -5.352], [-1.537, 4.444, -5.343], [1.537, 0.888, -4.723], [-4.612, 6.215, -4.722], [-3.077, 8.878, -4.721], [-3.072, 3.55, -4.714], [-1.534, 6.218, -4.714], [3.08, 3.544, -4.718], [0.006, 3.551, -4.723], [1.538, 0.888, -2.832], [-4.614, 6.215, -2.832], [-3.076, 8.879, -2.832], [-3.076, 3.552, -2.832], [-1.538, 6.215, -2.832], [3.076, 3.552, -2.832], [0.0, 3.552, -2.832], [-4.614, 7.991, -2.209], [-3.076, 5.327, -2.209], [-1.538, 7.991, -2.209], [-1.538, 2.664, -2.209], [0.0, 5.327, -2.209], [0.0, 0.0, -2.209], [1.538, 2.664, -2.209], [-4.614, 7.991, -0.315], [-3.076, 5.327, -0.315], [-1.538, 7.991, -0.315], [-1.538, 2.664, -0.315], [0.0, 5.327, -0.315], [0.0, 0.0, -0.315], [1.538, 2.664, -0.315], [1.538, 0.888, 0.315], [-4.614, 6.215, 0.315], [-3.076, 8.879, 0.315], [-3.076, 3.552, 0.315], [-1.538, 6.215, 0.315], [3.076, 3.552, 0.315], [0.0, 3.552, 0.315], [1.538, 0.888, 2.203], [-4.614, 6.215, 2.203], [-3.076, 8.879, 2.203], [-3.076, 3.552, 2.203], [-1.538, 6.215, 2.203], [3.076, 3.552, 2.203], [0.0, 3.552, 2.203], [0.0, 1.776, 2.826], [-6.152, 7.103, 2.826], [-4.614, 9.767, 2.826], [0.0, 7.103, 2.826], [-3.076, 7.103, 2.826], [1.538, 4.44, 2.826], [-1.538, 4.44, 2.826], [0.008, 1.776, 4.716], [-6.144, 7.108, 4.72], [-4.607, 9.772, 4.715], [-0.004, 7.101, 4.733], [-3.088, 7.102, 4.723], [1.542, 4.44, 4.717], [-1.548, 4.431, 4.72], [1.552, 0.897, 5.35], [-4.626, 6.216, 5.386], [-3.067, 8.883, 5.334], [-3.084, 3.54, 5.378], [-1.551, 6.209, 5.34], [3.085, 3.559, 5.349], [0.001, 3.556, 5.331], [0.005, 3.561, 7.201], [-3.062, 8.885, 7.208], [-1.57, 6.191, 7.213], [3.1, 3.567, 7.24], [1.572, 0.916, 7.242], [-3.099, 3.53, 7.291], [-4.642, 6.216, 7.305], [-7.647, 8.011, 7.818], [-3.114, 5.304, 7.858], [1.555, 2.697, 7.838], [-0.049, 5.31, 7.891], [-1.508, 2.676, 7.87], [-4.582, 8.027, 7.887], [-1.576, 7.953, 7.893], [-3.058, 10.577, 9.693], [-1.058, 2.735, 9.716], [-1.911, 7.515, 9.737], [-3.015, 5.338, 9.747], [-4.237, 8.393, 9.74], [-0.482, 5.194, 9.769], [1.395, 2.769, 9.724], [1.67, 0.896, 11.13], [3.079, 3.553, 11.091], [0.005, 7.023, 11.193], [-5.979, 6.478, 11.86], [-2.481, 3.101, 12.065], [-4.313, 9.053, 13.2], [-0.603, 5.005, 13.196], [0.022, 1.502, 13.626], [-1.899, 7.412, 13.739], [1.904, 3.53, 13.672], [-3.881, 5.582, 13.907], [-6.478, 7.197, 15.246], [-2.638, 3.087, 15.323], [-3.875, 7.955, 15.69], [-0.036, 3.807, 15.724], [-1.426, 6.359, 16.134], [2.381, 2.34, 16.041], [-4.27, 5.665, 17.477], [-0.402, 1.611, 17.359], [-1.925, 4.258, 17.819], [-5.682, 8.067, 17.831], [0.782, 4.846, 18.156], [-3.025, 8.824, 18.162], [-1.757, 6.44, 19.611], [2.082, 2.443, 19.511], [-3.672, 4.336, 20.052], [0.076, 0.562, 19.857], [-1.285, 2.956, 20.242], [-5.185, 7.053, 20.296], [0.603, 4.773, 21.562], [-3.381, 8.96, 21.636], [2.927, 3.369, 22.092], [-1.056, 7.702, 22.0], [0.932, 1.454, 22.474], [-2.984, 5.459, 22.488]]}}], "notes_on_the_results": {"notes": ["the search could add or remove atoms at the chemical potentials given, as if from a reservoir, and the interface energy includes what that gained; had the two crystals been their only source, with pure elements left over, the same cells would give 2.25 J/m², or less if those elements reacted in turn"]}, "run_times": ["structure search with the learned potential PET-MAD, 4 runs (72 to 168 atoms): 403 to 799 s each on 16 vCPUs (AMD EPYC).", "r²SCAN relaxation in our DFT code, 3 runs (72 to 168 atoms): 129 to 637 s each on 16 vCPUs (AMD EPYC, Intel Xeon).", "r²SCAN single point in our DFT code (72 atoms): 197 s on 16 vCPUs (AMD EPYC).", "r²SCAN single point in our DFT code, 2 runs (138 to 168 atoms): 177 to 205 s each on 16 vCPUs (AMD EPYC)."]}